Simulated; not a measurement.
{"formula": "YIr3Zn2", "space_group": "P6/mmm", "property": "Bader charges", "method": {"name": "r²SCAN, with Bader's analysis of the density", "program": "our DFT code", "known_error": "In our tests on over 100 crystals, our DFT code's and VASP's mean charges of an element differed by 0.01 e in the median, and by about 0.3 e at most, in perchlorates, where our DFT code's match a calculation with all the electrons."}, "notes": ["A Bader charge is not an oxidation state: in a salt it's usually smaller, and in an alloy it also counts how the atoms share the space.", "Our own script averages the atoms' charges, and gives any maximum of the density on a bond between two like atoms of a non-metal or metalloid to those atoms.", "Electrons between the atoms, as in an electride, count as an atom's unless the density has a maximum there.", "The values leave out spin–orbit coupling."], "structure": {"cell": {"a": 5.391, "c": 3.999}, "sites": [["Y", "1a", 0, 0, 0], ["Ir", "3g", 0.5, 0, 0.5], ["Zn", "2c", "1/3", "2/3", 0]], "relaxed_in": "r²SCAN", "starting_structure": "a calculated one from the Alexandria database"}, "values": {"mean_charges_e": {"Y": 1.9, "Ir": -0.86, "Zn": 0.33}, "mean_basin_volumes_Å3": {"Y": 15.3, "Ir": 20.8, "Zn": 11.5}}, "ground_state": {"method": "r²SCAN", "program": "our DFT code", "energy_above_hull_meV_per_atom": 126, "magnetic_order": "none"}, "run_times": {"this_property": ["Our DFT code, r²SCAN single point with Bader charges (6 atoms, 1,053 k-points): 19 s on 4 vCPUs (Intel Xeon)."]}}